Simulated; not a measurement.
{"formula": "Ti3WCo2", "space_group": "P4/mmm", "property": "relaxed structure and formation energy", "method": {"name": "r²SCAN", "program": "dft", "known_error": "On magnetic metals in our tests, it missed measured formation enthalpies by 0.08 eV per atom and volumes by 2% on average. Its competing phases and elements may have used any of our builds. Put on one zero, their energies agreed within 0.13 meV per atom in nine of ten, but about one magnetic run in fifty ended in another state."}, "notes": ["A learned potential took the relaxation's first steps, and DFT finished it. No distortion of lower symmetry was looked for, except any that an order of spins or orbitals brings, so the crystal may be unstable against one.", "The values with spin–orbit coupling rest on a further run, with no atom moved and the spins started along c. All the others leave it out.", "The hull is built from a list of measured and predicted phases of these elements, in the same method. Most of those were relaxed by a learned potential and then loosely by DFT, which in a few left the potential's cell as it was.", "In our tests the cohesive energies of 22 transition metals missed by 0.4 eV per atom on average, and a compound carries its elements' errors in proportion.", "The states at the Fermi level are averaged over about 0.1 eV.", "A label such as Ti1 counts that element's sites, in the structure's order.", "The formation energy is relative to ω-Ti (lower in r²SCAN than its usual form), bcc W and ferromagnetic fcc Co (lower in r²SCAN than its usual form).", "Our list of phases has no other structure of this formula, so none was compared.", "r²SCAN puts the magnetic metals Cr, Fe and Co too low in energy beside many of their compounds, so one that has been made can seem unstable, most of all where that element is among its competing phases. In our tests, the formation energies of CoSb, Co₂P, Zr₂Co, HfCo₂, FeGe, FeSi and Cr₃Si lay about 0.1 to 0.2 eV per atom above measured ones, but those of Pt's alloys with Cr or Fe (CrPt₃, FePt, FePt₃ and Fe₃Pt) lay about as far below.", "r²SCAN can give a metal moments that are too large, or that the real one lacks, and can choose the wrong order."], "caution": "Some of these results are doubtful; see the notes after them.", "values": {"formation_energy_eV_per_atom": -0.227, "energy_above_hull_meV_per_atom": 63, "cohesive_energy_eV_per_atom": 5.47, "band_gap_eV": 0.0, "states_at_fermi_level_per_eV_per_atom": 0.71, "unenhanced_sommerfeld_coefficient_mJ_per_K2_per_mol_of_atoms": 1.68, "density_g_per_cm3": 8.65, "volume_Å3_per_atom": 14.25, "magnetic_order": "ferromagnetic", "kind_of_order_is_decided_in_this_method": false, "net_moment_μB_per_formula_unit": 1.26, "formation_energy_with_spin_orbit_eV_per_atom": -0.223, "band_gap_with_spin_orbit_eV": 0.0, "states_at_fermi_level_with_spin_orbit_per_eV_per_atom": 0.73, "dimensions_of_bonding": 3, "is_polar": false, "nearest_neighbours_Å": {"Ti–Co": 2.6, "Ti–W": 2.7}, "neighbours": {"Ti1": "8 Co at 2.60 Å and 6 Ti (2 at 2.98 and 4 at 3.04 Å)", "Ti2": "4 Co at 2.64 Å, 4 W at 2.70 Å and 6 Ti (1 at 2.98, 4 at 3.04 and 1 at 3.26 Å)", "W": "8 Ti at 2.70 Å, 4 W at 3.04 Å and 2 Co at 3.16 Å", "Co": "8 Ti (4 at 2.60 and 4 at 2.64 Å), 5 Co (1 at 2.90 and 4 at 3.04 Å) and 1 W at 3.16 Å"}, "lowest_mixture_of_other_formulas": [{"formula": "TiCo", "space_group": "Pm-3m", "share_of_atoms": 0.667, "formation_energy_eV_per_atom": -0.408, "structure_is_from": "the Materials Project"}, {"formula": "TiW4", "space_group": "R-3m", "share_of_atoms": 0.208, "formation_energy_eV_per_atom": -0.085, "structure_is_from": "our own calculations"}, {"formula": "Ti", "share_of_atoms": 0.125}], "energy_above_that_mixture_meV_per_atom": 63}, "structure": {"cell": {"a": 3.045, "c": 9.224}, "sites": [["Ti", "1a", 0, 0, 0], ["Ti", "2g", 0, 0, 0.3232], ["W", "1d", 0.5, 0.5, 0.5], ["Co", "2h", 0.5, 0.5, 0.1573]], "relaxed_in": "r²SCAN", "before_relaxation": {"source": "a calculated one from the Alexandria database", "space_group": "P4/mmm", "cell": {"a": 3.06, "c": 9.084}, "sites": [["Ti", "1a", 0, 0, 0], ["Ti", "2g", 0, 0, 0.3228], ["W", "1d", 0.5, 0.5, 0.5], ["Co", "2h", 0.5, 0.5, 0.1538]]}}, "notes_on_the_results": {"notes": ["The magnetic order is undecided, since the lowest states are too close to rank with confidence."]}, "run_times": {"relaxation_and_ground_state": ["The learned potential PET-OMat, first guess at the structure, which DFT may not use (6 atoms): 7 s on 4 vCPUs (Intel Xeon).", "r²SCAN single point, 2 runs (6 atoms, spin-polarised): 17 s (128 k-points) and 32 s (486 k-points, light settings) on 4 vCPUs (AMD EPYC).", "r²SCAN relaxation, 7 runs (spin-polarised): from 10 s (6 atoms, 432 k-points, 6 steps) to 23 s (12 atoms, 512 k-points, 4 steps) on 16 vCPUs (AMD EPYC), summing to 1.9 min.", "r²SCAN single point, 16 runs: from 9 s (6 atoms, 486 k-points, light settings) to 36 s (12 atoms, 324 k-points, spin-polarised, light settings) on 4 vCPUs (AMD EPYC), summing to 5.4 min.", "r²SCAN single point, 6 runs (spin-polarised): from 11 s (12 atoms, 300 k-points, light settings) to 34 s (24 atoms, 192 k-points, light settings) on 16 vCPUs (AMD EPYC), summing to 98 s.", "r²SCAN single point with band energies (6 atoms, 1,024 k-points, bands at 234 k-points, spin-polarised): 11 s on 16 vCPUs (AMD EPYC).", "r²SCAN single point with density of states (6 atoms, 200 k-points, 1,600-point k-mesh for the density of states, spin-polarised): 20 s on 4 vCPUs (AMD EPYC).", "r²SCAN+SOC single point with density of states (6 atoms, 200 k-points, 1,600-point k-mesh for the density of states): 15 s on 16 vCPUs (AMD EPYC).", "Together these used 91 vCPU-minutes."]}}